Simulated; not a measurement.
{"formula": "TiS3", "space_group": "P2_1/m", "property": "each d shell's own U and V, and the gap and moments with them", "method": {"name": "linear response for U and V, starting from the crystal as relaxed in r²SCAN+rVV10", "program": "dft", "settings": {"element": "Ti"}, "run_in": "PBEsol+U+V", "as_run": ["The DFT code calculated U and V by linear response in PBEsol, without spin and with no atom moved, and repeated that until they were self-consistent."], "by_quantity": ["band gap: PBEsol with its own U and V"], "in_general": "U, the repulsion within a d shell, and V, that with the ligands' p shells, come from their occupations' response to shifted levels, self-consistently in PBEsol, on the ground state's structure and magnetic order. A U belongs to its functional and orbitals, here the 2+ ions'. Gaps missed measured ones by 0.7 eV on average. A 3d oxide's valence top can be falsely O p, as in LiCoO₂. The DFT code calculates the states, their responses and each U and V. Our own scripts take means, gaps and orbitals' shares from its outputs, and the middle of any V that it gives only as a range.", "caveats": ["U and V are calculated, but the orbitals on which they act were chosen here partly for giving gaps nearer to some measured ones, perhaps including this crystal's."]}, "notes": ["The DFT code calculated U and V by linear response in PBEsol, without spin and with no atom moved, and repeated that until they were self-consistent."], "values": {"mean_U_by_linear_response_in_eV": 5.25, "mean_V_to_the_ligands_by_linear_response_in_eV": 0.36, "band_gap_by_PBEsol+U+V_in_eV": 0.91, "largest_moment_of_an_atom_by_PBEsol+U+V_in_μB": 0, "d_share_of_the_valence-band_top_by_PBEsol+U+V_in_%": 21}, "structure": {"cell": {"a": 4.996, "b": 3.402, "c": 8.818, "beta": 97.44}, "sites": [["Ti", "2e", 0.2155, 0.25, 0.3476], ["S", "2e", 0.0293, 0.25, 0.822], ["S", "2e", 0.6227, 0.25, 0.8254], ["S", "2e", 0.7381, 0.25, 0.4498]], "relaxed_in": "r²SCAN+rVV10", "starting_structure": "a measured one from the Crystallography Open Database"}, "notes_on_the_results": {"notes": ["U: Ti 5.25 eV. V: Ti–S 0.39 eV at 2.46 Å and 0.40 eV at 2.65 Å, with 0.33 eV at lengths between.", "Raising the d levels of one Ti atom drives electrons out of its shell at 0.668 per eV with the potential held, and at 0.152 once the other electrons have responded. U is roughly the difference of those two rates' reciprocals.", "Occupations of the natural d orbitals, out of 1: Ti, 2.32 electrons, 0.31 × 2, 0.26, 0.20, 0.08 of each spin.", "Band gap: U and V give 0.91 eV, the same U alone gives 0.82 eV, and plain PBEsol gives 0.16 eV.", "Within 0.3 eV of the k-mesh's band edges, the valence band is 78% S p and 21% Ti d, and the conduction band 66% Ti d and 23% S p. Here d is counted on the 2+ ions' orbitals."]}, "run_times": {"this_calculation": ["PBEsol+U+V self-consistent Hubbard parameters by DFPT with ground states and bands (8 atoms, 12 k-points, 12-point q-mesh): 4.1 min on 4 vCPUs (Intel Xeon)."]}}